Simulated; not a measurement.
{"formula": "Bi2ScInO6", "space_group": "R3", "property": "orbital make-up of the electronic states", "method": {"name": "r²SCAN, with Löwdin's projections of the states", "program": "our DFT code", "known_error": "In our tests on 61 crystals, our DFT code and VASP agreed within 0.05 eV on a centre and 1 point on a share nine times in ten, but another choice of orbitals often changes a share by 10 to 60% of itself, and typically moves a centre by 0.1 eV, or by 0.3 for an early metal's d and 0.7 for a metal's p."}, "notes": ["Our DFT code projects the states on free atoms' orbitals, made orthogonal by Löwdin's method, and our own script averages over energy, so counts and shares are approximate.", "A shell's centre is the mean energy of the middle 80% of its filled states, over all its element's atoms, and its marks are the means around their 10% and 90% points. Its count includes its share of the bonds, so a formally empty shell has one too.", "What a shell has below the lowest energy that is counted, as in the 2s bands of N, O and F, is left out, so its count can be short.", "Energies are from the valence-band top, and states are counted down to −12 eV, or −17 for Bi 6s and In 5s. A shell may have gaps between its marks, so its centre is a mean and needn't be a level. Weight in a distant band can pull a mark far out, and the centre too.", "The shares of the highest filled and the lowest empty state are means over any states that are degenerate with them. Those within 0.3 eV can differ, since a flatter band nearby can outweigh that state.", "The rest of the states lies in shells that aren't named, such as most elements' outer s, or in no orbital, as between the atoms. Most metals' empty p shells aren't projected on, so their neighbours' counts and shares take in part of that weight.", "The d shell of Sc is wide enough to take in part of the neighbours' states, so its weight in the filled states can be too high.", "These states are calculated without spin–orbit coupling, which would split Bi 6p and In 5p.", "The remaining notes are on the crystal's structure and ground state.", "With spin–orbit coupling a gap in r²SCAN is usually too narrow, so it needn't be nearer the real one than the gap without."], "structure": {"cell": {"a": 5.806, "c": 14.532}, "sites": [["Bi", "3a", 0, 0, 0], ["Bi", "3a", 0, 0, 0.4999], ["Sc", "3a", 0, 0, 0.2148], ["In", "3a", 0, 0, 0.7156], ["O", "9b", 0.0962, 0.3575, 0.2755], ["O", "9b", 0.0968, 0.7286, 0.777]], "relaxed_in": "r²SCAN", "starting_structure": "a calculated one from the Alexandria database"}, "values": {"filled_shells": {"Bi 6s": {"electrons_per_atom": 1.7, "centre_eV": -8.13, "lower_mark_eV": -9.6, "upper_mark_eV": -0.6}, "Bi 6p": {"electrons_per_atom": 1.3, "centre_eV": -3.34, "lower_mark_eV": -4.5, "upper_mark_eV": -1.5}, "Sc 3d": {"electrons_per_atom": 1.2, "centre_eV": -2.69, "lower_mark_eV": -5.1, "upper_mark_eV": -1.0}, "In 5s": {"electrons_per_atom": 0.5, "centre_eV": -5.13, "lower_mark_eV": -5.4, "upper_mark_eV": -3.4}, "In 5p": {"electrons_per_atom": 0.7, "centre_eV": -3.5, "lower_mark_eV": -6.1, "upper_mark_eV": -1.8}, "O 2p": {"electrons_per_atom": 5.0, "centre_eV": -2.26, "lower_mark_eV": -4.5, "upper_mark_eV": -0.6}}, "shares_within_0.3_eV_of_the_valence_band_top_percent": {"O 2p": 81, "Bi 6s": 11, "Bi 6p": 3, "Sc 3d": 1, "the rest": 2}, "shares_within_0.3_eV_of_the_conduction_band_bottom_percent": {"Bi 6p": 53, "O 2p": 16, "Sc 3d": 7, "In 5s": 4, "In 5p": 2, "Bi 6s": 1, "the rest": 18}, "shares_of_the_highest_filled_state_percent": {"O 2p": 82, "Bi 6s": 12, "Bi 6p": 3, "the rest": 2}, "shares_of_the_lowest_empty_state_percent": {"Bi 6p": 53, "O 2p": 16, "Sc 3d": 7, "In 5s": 3, "In 5p": 1, "the rest": 19}}, "ground_state": {"method": "r²SCAN", "program": "our DFT code", "energy_above_hull_meV_per_atom": 31, "magnetic_order": "none"}, "notes_on_the_results": {"notes": ["The remaining notes are on the crystal's structure and ground state.", "Without spin–orbit coupling, a wide gap in r²SCAN of an oxide of Bi is typically within about 10% of the measured edge of absorption."]}, "run_times": {"this_property": ["Our DFT code, r²SCAN single point with density of states (10 atoms, 6×6×6 k-mesh, 12×12×12 k-mesh for the density of states): 20 s on 16 vCPUs (AMD EPYC)."]}}